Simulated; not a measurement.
{"formula": "FeSb2Se4", "space_group": "C2/m", "property": "electric field gradients and quadrupole couplings", "method": {"name": "r²SCAN+rVV10", "program": "dft", "known_error": "In our tests on 74 crystals, none a known magnet or with a U, 83 quadrupole couplings lay typically 10% from the measured ones, but small ones can be far off, and in four salts with nearly degenerate d orbitals Fe's Mössbauer splittings were mostly 1.6 to 3 times too large."}, "notes": ["The gradients are for atoms at rest. Vzz is the tensor's principal value of largest size. A coupling is the size of eQVzz/h, for the isotope's tabulated quadrupole moment Q (Stone, IAEA, INDC(NDS)-0833, 2021). A site's number counts its element's sites in the structure's order.", "Spin–orbit coupling is left out, which can move the gradients at and beside Sb. In our tests it moved some heavy elements' by next to nothing, and Bi's in Bi₂Se₃ by over half.", "The gradients are those of the magnetic state, whose order, uneven filling of the orbitals or slight distortion can give a site a gradient or an asymmetry that the structure's symmetry forbids. Where it makes a site's atoms differ, the largest is given. An NQR line leaves out the hyperfine field of that order, which would split it.", "The remaining notes are on the crystal's structure and ground state.", "Without a U, the gap in r²SCAN+rVV10 of a compound with moments on an open d shell can be several times too narrow.", "r²SCAN+rVV10 can choose the wrong magnetic order, or give one to a crystal that really has none."], "values": {"sites": {"Fe1": {"Vzz_1e21_V_per_m2": 11.3, "asymmetry": 0.1}, "Fe2": {"Vzz_1e21_V_per_m2": 13.5, "asymmetry": 0.03}, "Sb1": {"Vzz_1e21_V_per_m2": -8.7, "asymmetry": 0.02, "Vzz_axis": "at 33° to its shortest bond (to Se)", "isotope": "121Sb", "quadrupole_coupling_size_MHz": 114, "highest_NQR_line_MHz": 34.2}, "Sb2": {"Vzz_1e21_V_per_m2": -16.0, "asymmetry": 0.01, "Vzz_axis": "at 21° to its shortest bond (to Se)", "isotope": "121Sb", "quadrupole_coupling_size_MHz": 210, "highest_NQR_line_MHz": 63.0}, "Se1": {"Vzz_1e21_V_per_m2": 13.9, "asymmetry": 0.38}, "Se2": {"Vzz_1e21_V_per_m2": -16.5, "asymmetry": 0.12}, "Se3": {"Vzz_1e21_V_per_m2": 18.4, "asymmetry": 0.27}, "Se4": {"Vzz_1e21_V_per_m2": -17.4, "asymmetry": 0.29}}}, "structure": {"cell": {"a": 12.862, "b": 3.981, "c": 15.284, "beta": 115.06}, "sites": [["Fe", "2a", 0, 0, 0], ["Fe", "2d", 0, 0.5, 0.5], ["Sb", "4i", 0.1472, 0, 0.3767], ["Sb", "4i", 0.2225, 0, 0.8689], ["Se", "4i", 0.153, 0, 0.5512], ["Se", "4i", 0.1551, 0, 0.1693], ["Se", "4i", 0.3877, 0, 0.0438], ["Se", "4i", 0.4861, 0, 0.3264]], "relaxed_in": "r²SCAN+rVV10", "starting_structure": "a calculated one from the Open Quantum Materials Database"}, "ground_state": {"method": "r²SCAN+rVV10", "program": "dft", "energy_above_hull_meV_per_atom": 39, "magnetic_order": "antiferromagnetic"}, "notes_on_the_results": {"notes": ["By Löwdin's projections, Sb1's p orbital along the axis of Vzz holds 0.87 electrons, and the two across it 0.80 each on average; Sb2's p orbital along the axis of Vzz holds 0.91 electrons, and the two across it 0.79 each on average. These counts move charge from anions to cations, so they compare only between sites with like neighbours, and to about 0.03 electron. In our tests an imbalance of under 0.2 electron followed the gradient poorly."]}, "run_times": {"this_property": ["r²SCAN+rVV10 single point with electric field gradients (28 atoms, 60 k-points, spin-polarised): 93 s on 16 vCPUs (AMD EPYC).", "r²SCAN+rVV10 single point (28 atoms, 60 k-points, spin-polarised): 2.3 min on 16 vCPUs (AMD EPYC).", "Together these used 61 vCPU-minutes."]}}